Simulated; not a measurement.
{"material": "Mo in Au", "family": "solutes and stacking faults in silver and gold", "design": {"metal": "Au", "solute": "Mo"}, "subject": "A solute's effect on the intrinsic stacking fault of an fcc metal", "method": "The DFT code: r²SCAN with PAW at 420 eV and Gaussian smearing of 0.2 eV, extrapolated to none. Periodic stacks of six close-packed layers of four atoms, with and without an intrinsic fault, have their atoms relaxed in a fixed cell, on a mesh of 15×15×5 k-points, or 17×17×6 in Cu. A solute's volume comes from the stress in a cube of 108 atoms, which the learned potential PET-OMat relaxes first. It has 6×6×6 k-points, or 3×3×3 where a solute off centre leaves too little symmetry, which moved three solutes' volumes by 0.3 to 0.8 Å³. Solutes from Ti to Co, Nb to Ru and Ta to Os are given a starting spin. If PET-OMat finds that a rattle lowers any stack with the solute, all four start from its rattled minima. Those stacks, and the ones with spin in Ag or Au, have 11×11×4 k-points, or 13×13×5 in Cu.", "check_against_measurements": {"summary": "Six pure metals' faults were compared with the medians of electron microscopy's values (among them Cockayne 1971, Stobbs 1971, Jenkins 1972, Carter 1977, Mills 1989 and Balk 2001), and the ratio between two of them was about 30% off. Five solutes' slopes were 1.6 mJ/m² off for each at.%, against 2.7 for predicting no change: Sn in Ag (Ruff 1967), and in Cu, where ours were all steeper, Al (Carter 1977 and others), Mn (Phil. Mag. A 56, 161, 1987), Zn (Howie 1961) and Ge (J. Phys. Soc. Japan 18 Suppl. II, 118, 1963), the last two being single alloys of 8 to 10 at.% that we set against other studies' pure Cu. A sixth, Mg in Al (Kritzinger 1967), whose measured change is within its own error, was missed by 36. Those slopes took the pure metal as the zero. After tests in thicker stacks the third layer replaced it, and the same five are then 0.95 mJ/m² off, which is no fresh test. Differences between solutes were tested only within Cu, while nothing checks a solute in Au or the added volume.", "properties": {"slope of the stacking-fault energy": {"bar": "missed, with an error of 1.6 mJ/m² on five solutes in Cu and Ag, which is just at the bar and beats the 2.7 of predicting no change, though counting an imprecise measurement in Al would make both about 15, and the slope's zero has since been changed", "least_change_taken_as_resolved": "2.4 mJ/m² per at.%"}}}, "limits": "All is at 0 K. The solute takes the place of a metal atom and lies at random, so it doesn't gather at the fault, and whether it would dissolve or precipitate isn't tested. Each solute has six images of itself two bond lengths away in its layer, with their spins parallel. The third layer is the slope's zero, which leaves out whatever the solute does from afar, as by swelling the lattice. For six solutes in Cu, five of them picked since their third layer lay far from the pure metal's value, stacks of twelve layers gave slopes within 1.0 mJ/m² of these with their own farthest layer as the zero, and within 2.6 with the pure metal as the zero. All four slopes that were checked in Cu were 0.4 to 1.2 mJ/m² too negative, so the sign of a slope smaller than that is unsure. A solute with spin starts from one state in each cell, and no lower one is sought. In the DFT code, another start lowered the unrelaxed stack with the solute beside the fault by 0.04 to 0.06 eV for Ti in Ag, by 0.02 for V in Au, and by under 0.01 for six other pairs. There 0.01 eV is 0.4 mJ/m² in the slope, so the sign of Ti's in Ag is unsure.", "values": [{"property": "volume that one dissolved atom adds", "value": 0.105, "unit": "Å³"}, {"property": "stacking-fault energy of the pure metal", "value": 32.428, "unit": "mJ/m²"}, {"property": "slope of the stacking-fault energy", "value": 3.223, "unit": "mJ/m² per at.%"}], "report": "Au is fcc here, with a = 4.124 Å and a bulk modulus of 153 GPa.\nIn the grain, Mo (in place of one Au, 12 neighbours at 2.90 Å and the next at 4.14, +2.4 µB) changes the volume by +0.11 Å³, or +1% of one Au atom's. The learned potential PET-OMat relaxed that cell, and r²SCAN relaxed it further.\nAt 0 K, the intrinsic stacking fault of pure Au costs 32.4 mJ/m². With Mo as a quarter of the first, second or third layer from the fault, it costs 73.4, 45.9 or 39.5. In so thin a stack the solute's images can shift all three alike, so the third is taken as the zero. A random solution has the first two's differences from it on both sides of the fault, so each at.% changes the fault's energy by +3.22 mJ/m².\nMo started with a spin, and keeps 2.6 µB with no fault, and 2.7, 2.6 and 2.6 µB with one.", "cells": [{"cell": "clean grain", "dft_version": "0.2.0", "k_mesh": [6, 6, 6], "energy_eV": -1421658.4147126144, "stress_GPa": [[-0.0061, 0.0, 0.0], [0.0, -0.0061, 0.0], [0.0, 0.0, -0.0061]], "total_site_moment_bohr_magnetons": 0.0, "start_made_by": "the ideal lattice", "start_angstrom": {"symbols": ["Au", "Au", "Au", "Au", "Au", "Au", "Au", "Au", "Au", "Au", "Au", "Au", "Au", "Au", "Au", "Au", "Au", "Au", "Au", "Au", "Au", "Au", "Au", "Au", "Au", "Au", "Au", "Au", "Au", "Au", "Au", "Au", "Au", "Au", "Au", "Au", "Au", "Au", "Au", "Au", "Au", "Au", "Au", "Au", "Au", "Au", "Au", "Au", "Au", "Au", "Au", "Au", "Au", "Au", "Au", "Au", "Au", "Au", "Au", "Au", "Au", "Au", "Au", "Au", "Au", "Au", "Au", "Au", "Au", "Au", "Au", "Au", "Au", "Au", "Au", "Au", "Au", "Au", "Au", "Au", "Au", "Au", "Au", "Au", "Au", "Au", "Au", "Au", "Au", "Au", "Au", "Au", "Au", "Au", "Au", "Au", "Au", "Au", "Au", "Au", "Au", "Au", "Au", "Au", "Au", "Au", "Au", "Au"], "cell": [[12.3729, 0.0, 0.0], [0.0, 12.3729, 0.0], [0.0, 0.0, 12.3729]], "positions": [[0.0, 0.0, 0.0], [0.0, 2.06215, 2.06215], [2.06215, 0.0, 2.06215], [2.06215, 2.06215, 0.0], [0.0, 0.0, 4.1243], [0.0, 2.06215, 6.18645], [2.06215, 0.0, 6.18645], [2.06215, 2.06215, 4.1243], [0.0, 0.0, 8.2486], [0.0, 2.06215, 10.31075], [2.06215, 0.0, 10.31075], [2.06215, 2.06215, 8.2486], [0.0, 4.1243, 0.0], [0.0, 6.18645, 2.06215], [2.06215, 4.1243, 2.06215], [2.06215, 6.18645, 0.0], [0.0, 4.1243, 4.1243], [0.0, 6.18645, 6.18645], [2.06215, 4.1243, 6.18645], [2.06215, 6.18645, 4.1243], [0.0, 4.1243, 8.2486], [0.0, 6.18645, 10.31075], [2.06215, 4.1243, 10.31075], [2.06215, 6.18645, 8.2486], [0.0, 8.2486, 0.0], [0.0, 10.31075, 2.06215], [2.06215, 8.2486, 2.06215], [2.06215, 10.31075, 0.0], [0.0, 8.2486, 4.1243], [0.0, 10.31075, 6.18645], [2.06215, 8.2486, 6.18645], [2.06215, 10.31075, 4.1243], [0.0, 8.2486, 8.2486], [0.0, 10.31075, 10.31075], [2.06215, 8.2486, 10.31075], [2.06215, 10.31075, 8.2486], [4.1243, 0.0, 0.0], [4.1243, 2.06215, 2.06215], [6.18645, 0.0, 2.06215], [6.18645, 2.06215, 0.0], [4.1243, 0.0, 4.1243], [4.1243, 2.06215, 6.18645], [6.18645, 0.0, 6.18645], [6.18645, 2.06215, 4.1243], [4.1243, 0.0, 8.2486], [4.1243, 2.06215, 10.31075], [6.18645, 0.0, 10.31075], [6.18645, 2.06215, 8.2486], [4.1243, 4.1243, 0.0], [4.1243, 6.18645, 2.06215], [6.18645, 4.1243, 2.06215], [6.18645, 6.18645, 0.0], [4.1243, 4.1243, 4.1243], [4.1243, 6.18645, 6.18645], [6.18645, 4.1243, 6.18645], [6.18645, 6.18645, 4.1243], [4.1243, 4.1243, 8.2486], [4.1243, 6.18645, 10.31075], [6.18645, 4.1243, 10.31075], [6.18645, 6.18645, 8.2486], [4.1243, 8.2486, 0.0], [4.1243, 10.31075, 2.06215], [6.18645, 8.2486, 2.06215], [6.18645, 10.31075, 0.0], [4.1243, 8.2486, 4.1243], [4.1243, 10.31075, 6.18645], [6.18645, 8.2486, 6.18645], [6.18645, 10.31075, 4.1243], [4.1243, 8.2486, 8.2486], [4.1243, 10.31075, 10.31075], [6.18645, 8.2486, 10.31075], [6.18645, 10.31075, 8.2486], [8.2486, 0.0, 0.0], [8.2486, 2.06215, 2.06215], [10.31075, 0.0, 2.06215], [10.31075, 2.06215, 0.0], [8.2486, 0.0, 4.1243], [8.2486, 2.06215, 6.18645], [10.31075, 0.0, 6.18645], [10.31075, 2.06215, 4.1243], [8.2486, 0.0, 8.2486], [8.2486, 2.06215, 10.31075], [10.31075, 0.0, 10.31075], [10.31075, 2.06215, 8.2486], [8.2486, 4.1243, 0.0], [8.2486, 6.18645, 2.06215], [10.31075, 4.1243, 2.06215], [10.31075, 6.18645, 0.0], [8.2486, 4.1243, 4.1243], [8.2486, 6.18645, 6.18645], [10.31075, 4.1243, 6.18645], [10.31075, 6.18645, 4.1243], [8.2486, 4.1243, 8.2486], [8.2486, 6.18645, 10.31075], [10.31075, 4.1243, 10.31075], [10.31075, 6.18645, 8.2486], [8.2486, 8.2486, 0.0], [8.2486, 10.31075, 2.06215], [10.31075, 8.2486, 2.06215], [10.31075, 10.31075, 0.0], [8.2486, 8.2486, 4.1243], [8.2486, 10.31075, 6.18645], [10.31075, 8.2486, 6.18645], [10.31075, 10.31075, 4.1243], [8.2486, 8.2486, 8.2486], [8.2486, 10.31075, 10.31075], [10.31075, 8.2486, 10.31075], [10.31075, 10.31075, 8.2486]]}, "relaxed_by_dft_angstrom": {"symbols": ["Au", "Au", "Au", "Au", "Au", "Au", "Au", "Au", "Au", "Au", "Au", "Au", "Au", "Au", "Au", "Au", "Au", "Au", "Au", "Au", "Au", "Au", "Au", "Au", "Au", "Au", "Au", "Au", "Au", "Au", "Au", "Au", "Au", "Au", "Au", "Au", "Au", "Au", "Au", "Au", "Au", "Au", "Au", "Au", "Au", "Au", "Au", "Au", "Au", "Au", "Au", "Au", "Au", "Au", "Au", "Au", "Au", "Au", "Au", "Au", "Au", "Au", "Au", "Au", "Au", "Au", "Au", "Au", "Au", "Au", "Au", "Au", "Au", "Au", "Au", "Au", "Au", "Au", "Au", "Au", "Au", "Au", "Au", "Au", "Au", "Au", "Au", "Au", "Au", "Au", "Au", "Au", "Au", "Au", "Au", "Au", "Au", "Au", "Au", "Au", "Au", "Au", "Au", "Au", "Au", "Au", "Au", "Au"], "cell": [[12.3729, 0.0, 0.0], [0.0, 12.3729, 0.0], [0.0, 0.0, 12.3729]], "positions": [[0.0, 0.0, 0.0], [0.0, 2.06215, 2.06215], [2.06215, 0.0, 2.06215], [2.06215, 2.06215, 0.0], [0.0, 0.0, 4.1243], [0.0, 2.06215, 6.18645], [2.06215, 0.0, 6.18645], [2.06215, 2.06215, 4.1243], [0.0, 0.0, 8.2486], [0.0, 2.06215, 10.31075], [2.06215, 0.0, 10.31075], [2.06215, 2.06215, 8.2486], [0.0, 4.1243, 0.0], [0.0, 6.18645, 2.06215], [2.06215, 4.1243, 2.06215], [2.06215, 6.18645, 0.0], [0.0, 4.1243, 4.1243], [0.0, 6.18645, 6.18645], [2.06215, 4.1243, 6.18645], [2.06215, 6.18645, 4.1243], [0.0, 4.1243, 8.2486], [0.0, 6.18645, 10.31075], [2.06215, 4.1243, 10.31075], [2.06215, 6.18645, 8.2486], [0.0, 8.2486, 0.0], [0.0, 10.31075, 2.06215], [2.06215, 8.2486, 2.06215], [2.06215, 10.31075, 0.0], [0.0, 8.2486, 4.1243], [0.0, 10.31075, 6.18645], [2.06215, 8.2486, 6.18645], [2.06215, 10.31075, 4.1243], [0.0, 8.2486, 8.2486], [0.0, 10.31075, 10.31075], [2.06215, 8.2486, 10.31075], [2.06215, 10.31075, 8.2486], [4.1243, 0.0, 0.0], [4.1243, 2.06215, 2.06215], [6.18645, 0.0, 2.06215], [6.18645, 2.06215, 0.0], [4.1243, 0.0, 4.1243], [4.1243, 2.06215, 6.18645], [6.18645, 0.0, 6.18645], [6.18645, 2.06215, 4.1243], [4.1243, 0.0, 8.2486], [4.1243, 2.06215, 10.31075], [6.18645, 0.0, 10.31075], [6.18645, 2.06215, 8.2486], [4.1243, 4.1243, 0.0], [4.1243, 6.18645, 2.06215], [6.18645, 4.1243, 2.06215], [6.18645, 6.18645, 0.0], [4.1243, 4.1243, 4.1243], [4.1243, 6.18645, 6.18645], [6.18645, 4.1243, 6.18645], [6.18645, 6.18645, 4.1243], [4.1243, 4.1243, 8.2486], [4.1243, 6.18645, 10.31075], [6.18645, 4.1243, 10.31075], [6.18645, 6.18645, 8.2486], [4.1243, 8.2486, 0.0], [4.1243, 10.31075, 2.06215], [6.18645, 8.2486, 2.06215], [6.18645, 10.31075, 0.0], [4.1243, 8.2486, 4.1243], [4.1243, 10.31075, 6.18645], [6.18645, 8.2486, 6.18645], [6.18645, 10.31075, 4.1243], [4.1243, 8.2486, 8.2486], [4.1243, 10.31075, 10.31075], [6.18645, 8.2486, 10.31075], [6.18645, 10.31075, 8.2486], [8.2486, 0.0, 0.0], [8.2486, 2.06215, 2.06215], [10.31075, 0.0, 2.06215], [10.31075, 2.06215, 0.0], [8.2486, 0.0, 4.1243], [8.2486, 2.06215, 6.18645], [10.31075, 0.0, 6.18645], [10.31075, 2.06215, 4.1243], [8.2486, 0.0, 8.2486], [8.2486, 2.06215, 10.31075], [10.31075, 0.0, 10.31075], [10.31075, 2.06215, 8.2486], [8.2486, 4.1243, 0.0], [8.2486, 6.18645, 2.06215], [10.31075, 4.1243, 2.06215], [10.31075, 6.18645, 0.0], [8.2486, 4.1243, 4.1243], [8.2486, 6.18645, 6.18645], [10.31075, 4.1243, 6.18645], [10.31075, 6.18645, 4.1243], [8.2486, 4.1243, 8.2486], [8.2486, 6.18645, 10.31075], [10.31075, 4.1243, 10.31075], [10.31075, 6.18645, 8.2486], [8.2486, 8.2486, 0.0], [8.2486, 10.31075, 2.06215], [10.31075, 8.2486, 2.06215], [10.31075, 10.31075, 0.0], [8.2486, 8.2486, 4.1243], [8.2486, 10.31075, 6.18645], [10.31075, 8.2486, 6.18645], [10.31075, 10.31075, 4.1243], [8.2486, 8.2486, 8.2486], [8.2486, 10.31075, 10.31075], [10.31075, 8.2486, 10.31075], [10.31075, 10.31075, 8.2486]]}}, {"cell": "grain with one Mo", "site": "in place of one Au, 12 neighbours at 2.90 Å and the next at 4.14, +2.4 µB", "energy_from_the_grain_eV": 0.0, "dft_version": "0.2.0", "k_mesh": [6, 6, 6], "energy_eV": -1413461.201161429, "stress_GPa": [[-0.0146, -0.0, -0.0], [-0.0, -0.0146, -0.0], [-0.0, -0.0, -0.0146]], "total_site_moment_bohr_magnetons": 2.87, "start_made_by": "relaxation in the learned potential PET-OMat", "start_angstrom": {"symbols": ["Mo", "Au", "Au", "Au", "Au", "Au", "Au", "Au", "Au", "Au", "Au", "Au", "Au", "Au", "Au", "Au", "Au", "Au", "Au", "Au", "Au", "Au", "Au", "Au", "Au", "Au", "Au", "Au", "Au", "Au", "Au", "Au", "Au", "Au", "Au", "Au", "Au", "Au", "Au", "Au", "Au", "Au", "Au", "Au", "Au", "Au", "Au", "Au", "Au", "Au", "Au", "Au", "Au", "Au", "Au", "Au", "Au", "Au", "Au", "Au", "Au", "Au", "Au", "Au", "Au", "Au", "Au", "Au", "Au", "Au", "Au", "Au", "Au", "Au", "Au", "Au", "Au", "Au", "Au", "Au", "Au", "Au", "Au", "Au", "Au", "Au", "Au", "Au", "Au", "Au", "Au", "Au", "Au", "Au", "Au", "Au", "Au", "Au", "Au", "Au", "Au", "Au", "Au", "Au", "Au", "Au", "Au", "Au"], "cell": [[12.3729, 0.0, 0.0], [0.0, 12.3729, 0.0], [0.0, 0.0, 12.3729]], "positions": [[0.001142, 0.002503, 0.005775], [0.001142, 2.034183, 2.037455], [2.032822, 0.002503, 2.037455], [2.032822, 2.034183, 0.005775], [0.001142, 0.002503, 4.173772], [0.001142, 2.080464, 6.192225], [2.079102, 0.002503, 6.192225], [2.058995, 2.060357, 4.123892], [0.001142, 0.002503, 8.210678], [0.001142, 2.034183, 10.346995], [2.032822, 0.002503, 10.346995], [2.058995, 2.060357, 8.260558], [0.001142, 4.1705, 0.005775], [0.001142, 6.188953, 2.083736], [2.058995, 4.12062, 2.063629], [2.079102, 6.188953, 0.005775], [0.001142, 4.117266, 4.120537], [0.001142, 6.188953, 6.192225], [2.06443, 4.128196, 6.192225], [2.06443, 6.188953, 4.131467], [0.001142, 4.117266, 8.263913], [0.001142, 6.188953, 10.300715], [2.058995, 4.12062, 10.320821], [2.06443, 6.188953, 8.252983], [0.001142, 8.207406, 0.005775], [0.001142, 10.343723, 2.037455], [2.058995, 8.257286, 2.063629], [2.032822, 10.343723, 0.005775], [0.001142, 8.260641, 4.120537], [0.001142, 10.297443, 6.192225], [2.06443, 8.249711, 6.192225], [2.058995, 10.31755, 4.123892], [0.001142, 8.260641, 8.263913], [0.001142, 10.343723, 10.346995], [2.058995, 8.257286, 10.320821], [2.058995, 10.31755, 8.260558], [4.169138, 0.002503, 0.005775], [4.119259, 2.060357, 2.063629], [6.187592, 0.002503, 2.083736], [6.187592, 2.080464, 0.005775], [4.115904, 0.002503, 4.120537], [4.126834, 2.065791, 6.192225], [6.187592, 0.002503, 6.192225], [6.187592, 2.065791, 4.131467], [4.115904, 0.002503, 8.263913], [4.119259, 2.060357, 10.320821], [6.187592, 0.002503, 10.300715], [6.187592, 2.065791, 8.252983], [4.115904, 4.117266, 0.005775], [4.126834, 6.188953, 2.069063], [6.187592, 4.128196, 2.069063], [6.187592, 6.188953, 0.005775], [4.122189, 4.123551, 4.126823], [4.126314, 6.188953, 6.192225], [6.187592, 4.127676, 6.192225], [6.187592, 6.188953, 4.130948], [4.122189, 4.123551, 8.257627], [4.126834, 6.188953, 10.315387], [6.187592, 4.128196, 10.315387], [6.187592, 6.188953, 8.253502], [4.115904, 8.260641, 0.005775], [4.119259, 10.31755, 2.063629], [6.187592, 8.249711, 2.069063], [6.187592, 10.297443, 0.005775], [4.122189, 8.254355, 4.126823], [4.126834, 10.312115, 6.192225], [6.187592, 8.25023, 6.192225], [6.187592, 10.312115, 4.131467], [4.122189, 8.254355, 8.257627], [4.119259, 10.31755, 10.320821], [6.187592, 8.249711, 10.315387], [6.187592, 10.312115, 8.252983], [8.206045, 0.002503, 0.005775], [8.255924, 2.060357, 2.063629], [10.342361, 0.002503, 2.037455], [10.342361, 2.034183, 0.005775], [8.259279, 0.002503, 4.120537], [8.248349, 2.065791, 6.192225], [10.296081, 0.002503, 6.192225], [10.316188, 2.060357, 4.123892], [8.259279, 0.002503, 8.263913], [8.255924, 2.060357, 10.320821], [10.342361, 0.002503, 10.346995], [10.316188, 2.060357, 8.260558], [8.259279, 4.117266, 0.005775], [8.248349, 6.188953, 2.069063], [10.316188, 4.12062, 2.063629], [10.296081, 6.188953, 0.005775], [8.252994, 4.123551, 4.126823], [8.248869, 6.188953, 6.192225], [10.310753, 4.128196, 6.192225], [10.310753, 6.188953, 4.131467], [8.252994, 4.123551, 8.257627], [8.248349, 6.188953, 10.315387], [10.316188, 4.12062, 10.320821], [10.310753, 6.188953, 8.252983], [8.259279, 8.260641, 0.005775], [8.255924, 10.31755, 2.063629], [10.316188, 8.257286, 2.063629], [10.342361, 10.343723, 0.005775], [8.252994, 8.254355, 4.126823], [8.248349, 10.312115, 6.192225], [10.310753, 8.249711, 6.192225], [10.316188, 10.31755, 4.123892], [8.252994, 8.254355, 8.257627], [8.255924, 10.31755, 10.320821], [10.316188, 8.257286, 10.320821], [10.316188, 10.31755, 8.260558]]}, "relaxed_by_dft_angstrom": {"symbols": ["Mo", "Au", "Au", "Au", "Au", "Au", "Au", "Au", "Au", "Au", "Au", "Au", "Au", "Au", "Au", "Au", "Au", "Au", "Au", "Au", "Au", "Au", "Au", "Au", "Au", "Au", "Au", "Au", "Au", "Au", "Au", "Au", "Au", "Au", "Au", "Au", "Au", "Au", "Au", "Au", "Au", "Au", "Au", "Au", "Au", "Au", "Au", "Au", "Au", "Au", "Au", "Au", "Au", "Au", "Au", "Au", "Au", "Au", "Au", "Au", "Au", "Au", "Au", "Au", "Au", "Au", "Au", "Au", "Au", "Au", "Au", "Au", "Au", "Au", "Au", "Au", "Au", "Au", "Au", "Au", "Au", "Au", "Au", "Au", "Au", "Au", "Au", "Au", "Au", "Au", "Au", "Au", "Au", "Au", "Au", "Au", "Au", "Au", "Au", "Au", "Au", "Au", "Au", "Au", "Au", "Au", "Au", "Au"], "cell": [[12.3729, 0.0, 0.0], [0.0, 12.3729, 0.0], [0.0, 0.0, 12.3729]], "positions": [[0.001142, 0.002503, 0.005775], [0.001142, 2.050364, 2.053636], [2.049002, 0.002503, 2.053636], [2.049002, 2.050364, 0.005775], [0.001142, 0.002503, 4.147278], [0.001142, 2.068817, 6.192225], [2.067456, 0.002503, 6.192225], [2.063182, 2.064543, 4.128534], [0.001142, 0.002503, 8.237172], [0.001142, 2.050364, 10.330814], [2.049002, 0.002503, 10.330814], [2.063182, 2.064543, 8.255916], [0.001142, 4.144006, 0.005775], [0.001142, 6.188953, 2.072089], [2.063182, 4.125262, 2.067815], [2.067456, 6.188953, 0.005775], [0.001142, 4.122954, 4.126226], [0.001142, 6.188953, 6.192225], [2.062387, 4.127429, 6.192225], [2.062387, 6.188953, 4.1307], [0.001142, 4.122954, 8.258224], [0.001142, 6.188953, 10.312361], [2.063182, 4.125262, 10.316635], [2.062387, 6.188953, 8.25375], [0.001142, 8.2339, 0.005775], [0.001142, 10.327542, 2.053636], [2.063182, 8.252644, 2.067815], [2.049002, 10.327542, 0.005775], [0.001142, 8.254953, 4.126226], [0.001142, 10.309089, 6.192225], [2.062387, 8.250478, 6.192225], [2.063182, 10.313363, 4.128534], [0.001142, 8.254953, 8.258224], [0.001142, 10.327542, 10.330814], [2.063182, 8.252644, 10.316635], [2.063182, 10.313363, 8.255916], [4.142645, 0.002503, 0.005775], [4.123901, 2.064543, 2.067815], [6.187592, 0.002503, 2.072089], [6.187592, 2.068817, 0.005775], [4.121592, 0.002503, 4.126226], [4.126067, 2.063749, 6.192225], [6.187592, 0.002503, 6.192225], [6.187592, 2.063749, 4.1307], [4.121592, 0.002503, 8.258224], [4.123901, 2.064543, 10.316635], [6.187592, 0.002503, 10.312361], [6.187592, 2.063749, 8.25375], [4.121592, 4.122954, 0.005775], [4.126067, 6.188953, 2.067021], [6.187592, 4.127429, 2.067021], [6.187592, 6.188953, 0.005775], [4.126209, 4.12757, 4.130842], [4.12463, 6.188953, 6.192225], [6.187592, 4.125992, 6.192225], [6.187592, 6.188953, 4.129264], [4.126209, 4.12757, 8.253608], [4.126067, 6.188953, 10.317429], [6.187592, 4.127429, 10.317429], [6.187592, 6.188953, 8.255186], [4.121592, 8.254953, 0.005775], [4.123901, 10.313363, 2.067815], [6.187592, 8.250478, 2.067021], [6.187592, 10.309089, 0.005775], [4.126209, 8.250336, 4.130842], [4.126067, 10.314157, 6.192225], [6.187592, 8.251914, 6.192225], [6.187592, 10.314157, 4.1307], [4.126209, 8.250336, 8.253608], [4.123901, 10.313363, 10.316635], [6.187592, 8.250478, 10.317429], [6.187592, 10.314157, 8.25375], [8.232539, 0.002503, 0.005775], [8.251283, 2.064543, 2.067815], [10.326181, 0.002503, 2.053636], [10.326181, 2.050364, 0.005775], [8.253591, 0.002503, 4.126226], [8.249116, 2.063749, 6.192225], [10.307727, 0.002503, 6.192225], [10.312002, 2.064543, 4.128534], [8.253591, 0.002503, 8.258224], [8.251283, 2.064543, 10.316635], [10.326181, 0.002503, 10.330814], [10.312002, 2.064543, 8.255916], [8.253591, 4.122954, 0.005775], [8.249116, 6.188953, 2.067021], [10.312002, 4.125262, 2.067815], [10.307727, 6.188953, 0.005775], [8.248975, 4.12757, 4.130842], [8.250553, 6.188953, 6.192225], [10.312796, 4.127429, 6.192225], [10.312796, 6.188953, 4.1307], [8.248975, 4.12757, 8.253608], [8.249116, 6.188953, 10.317429], [10.312002, 4.125262, 10.316635], [10.312796, 6.188953, 8.25375], [8.253591, 8.254953, 0.005775], [8.251283, 10.313363, 2.067815], [10.312002, 8.252644, 2.067815], [10.326181, 10.327542, 0.005775], [8.248975, 8.250336, 4.130842], [8.249116, 10.314157, 6.192225], [10.312796, 8.250478, 6.192225], [10.312002, 10.313363, 4.128534], [8.248975, 8.250336, 8.253608], [8.251283, 10.313363, 10.316635], [10.312002, 8.252644, 10.316635], [10.312002, 10.313363, 8.255916]]}}, {"cell": "close-packed stack, pure, with no fault", "dft_version": "0.2.0", "k_mesh": [15, 15, 5], "energy_eV": -315924.10330173257, "stress_GPa": [[-0.015, 0.0, -0.0], [0.0, -0.015, -0.0], [-0.0, -0.0, -0.097]], "total_site_moment_bohr_magnetons": 0.0, "start_made_by": "the ideal lattice", "start_angstrom": {"symbols": ["Au", "Au", "Au", "Au", "Au", "Au", "Au", "Au", "Au", "Au", "Au", "Au", "Au", "Au", "Au", "Au", "Au", "Au", "Au", "Au", "Au", "Au", "Au", "Au"], "cell": [[5.832217, -0.0, -0.0], [2.916108, 5.050848, -0.0], [0.0, -0.0, 14.285955]], "positions": [[0.0, 0.0, 0.0], [1.458054, 2.525424, -0.0], [2.916108, -0.0, -0.0], [4.374163, 2.525424, -0.0], [1.458054, 0.841808, 2.380993], [2.916108, 3.367232, 2.380993], [4.374163, 0.841808, 2.380993], [5.832217, 3.367232, 2.380993], [2.916108, 1.683616, 4.761985], [4.374163, 4.20904, 4.761985], [5.832217, 1.683616, 4.761985], [7.290271, 4.20904, 4.761985], [4.374163, 2.525424, 7.142978], [2.916108, -0.0, 7.142978], [1.458054, 2.525424, 7.142978], [-0.0, -0.0, 7.142978], [5.832217, 3.367232, 9.52397], [4.374163, 0.841808, 9.52397], [2.916108, 3.367232, 9.52397], [1.458054, 0.841808, 9.52397], [7.290271, 4.20904, 11.904963], [5.832217, 1.683616, 11.904963], [4.374163, 4.20904, 11.904963], [2.916108, 1.683616, 11.904963]]}, "relaxed_by_dft_angstrom": {"symbols": ["Au", "Au", "Au", "Au", "Au", "Au", "Au", "Au", "Au", "Au", "Au", "Au", "Au", "Au", "Au", "Au", "Au", "Au", "Au", "Au", "Au", "Au", "Au", "Au"], "cell": [[5.832217, 0.0, 0.0], [2.916108, 5.050848, 0.0], [0.0, 0.0, 14.285955]], "positions": [[0.0, 0.0, 0.0], [1.458054, 2.525424, 0.0], [2.916109, 0.0, 0.0], [4.374163, 2.525424, 0.0], [1.458054, 0.841808, 2.380993], [2.916108, 3.367232, 2.380993], [4.374163, 0.841808, 2.380993], [5.832217, 3.367232, 2.380993], [2.916108, 1.683616, 4.761985], [4.374162, 4.20904, 4.761985], [5.832217, 1.683616, 4.761985], [7.290271, 4.20904, 4.761985], [4.374163, 2.525424, 7.142978], [2.916109, 0.0, 7.142978], [1.458054, 2.525424, 7.142978], [0.0, 0.0, 7.142978], [5.832217, 3.367232, 9.52397], [4.374163, 0.841808, 9.52397], [2.916108, 3.367232, 9.52397], [1.458054, 0.841808, 9.52397], [7.290271, 4.20904, 11.904963], [5.832217, 1.683616, 11.904963], [4.374162, 4.20904, 11.904963], [2.916108, 1.683616, 11.904963]]}}, {"cell": "close-packed stack, pure, with a fault", "dft_version": "0.2.0", "k_mesh": [15, 15, 5], "energy_eV": -315924.04367956345, "stress_GPa": [[0.1428, 0.0055, 0.0061], [0.0055, 0.1492, -0.0035], [0.0061, -0.0035, -0.6227]], "total_site_moment_bohr_magnetons": 0.0, "start_made_by": "the ideal lattice", "start_angstrom": {"symbols": ["Au", "Au", "Au", "Au", "Au", "Au", "Au", "Au", "Au", "Au", "Au", "Au", "Au", "Au", "Au", "Au", "Au", "Au", "Au", "Au", "Au", "Au", "Au", "Au"], "cell": [[5.832217, -0.0, -0.0], [2.916108, 5.050848, -0.0], [-1.458054, 0.841808, 14.285955]], "positions": [[0.0, 0.0, 0.0], [1.458054, 2.525424, -0.0], [2.916108, -0.0, -0.0], [4.374163, 2.525424, -0.0], [1.458054, 0.841808, 2.380993], [2.916108, 3.367232, 2.380993], [4.374163, 0.841808, 2.380993], [5.832217, 3.367232, 2.380993], [2.916108, 1.683616, 4.761985], [4.374163, 4.20904, 4.761985], [5.832217, 1.683616, 4.761985], [7.290271, 4.20904, 4.761985], [4.374163, 2.525424, 7.142978], [5.832217, 5.050848, 7.142978], [1.458054, 2.525424, 7.142978], [2.916108, 5.050848, 7.142978], [5.832217, 3.367232, 9.52397], [4.374163, 0.841808, 9.52397], [2.916108, 3.367232, 9.52397], [1.458054, 0.841808, 9.52397], [1.458054, 4.20904, 11.904963], [0.0, 1.683616, 11.904963], [4.374163, 4.20904, 11.904963], [2.916108, 1.683616, 11.904963]]}, "relaxed_by_dft_angstrom": {"symbols": ["Au", "Au", "Au", "Au", "Au", "Au", "Au", "Au", "Au", "Au", "Au", "Au", "Au", "Au", "Au", "Au", "Au", "Au", "Au", "Au", "Au", "Au", "Au", "Au"], "cell": [[5.832217, 0.0, 0.0], [2.916108, 5.050848, 0.0], [-1.458054, 0.841808, 14.285955]], "positions": [[-7.6e-05, 4.4e-05, 0.008715], [1.457978, 2.525468, 0.008715], [2.916033, 4.4e-05, 0.008715], [4.374087, 2.525468, 0.008715], [1.45807, 0.841799, 2.394103], [2.916124, 3.367223, 2.394103], [4.374178, 0.841799, 2.394103], [5.832232, 3.367223, 2.394103], [2.916099, 1.683621, 4.766628], [4.374153, 4.209045, 4.766628], [5.832208, 1.683621, 4.766628], [7.290262, 4.209045, 4.766628], [4.374172, 2.525419, 7.138335], [5.832226, 5.050843, 7.138335], [1.458063, 2.525419, 7.138335], [2.916117, 5.050843, 7.138335], [5.832201, 3.367241, 9.51086], [4.374147, 0.841817, 9.51086], [2.916093, 3.367241, 9.51086], [1.458039, 0.841817, 9.51086], [1.45813, 4.208996, 11.896248], [7.6e-05, 1.683572, 11.896248], [4.374238, 4.208996, 11.896248], [2.916184, 1.683572, 11.896248]]}}, {"cell": "close-packed stack, one Mo, with no fault", "dft_version": "0.2.0", "k_mesh": [11, 11, 4], "energy_eV": -307726.71127566043, "stress_GPa": [[-0.3958, 0.0, -0.0], [0.0, -0.3958, -0.0], [-0.0, -0.0, 0.1668]], "total_site_moment_bohr_magnetons": 3.18, "start_made_by": "the ideal lattice", "start_angstrom": {"symbols": ["Mo", "Au", "Au", "Au", "Au", "Au", "Au", "Au", "Au", "Au", "Au", "Au", "Au", "Au", "Au", "Au", "Au", "Au", "Au", "Au", "Au", "Au", "Au", "Au"], "cell": [[5.833631, -0.0, 0.0], [2.916815, 5.052073, 0.0], [0.0, 0.0, 14.289419]], "positions": [[0.0, 0.0, 0.0], [1.458408, 2.526036, 0.0], [2.916815, -0.0, 0.0], [4.375223, 2.526036, 0.0], [1.458408, 0.842012, 2.38157], [2.916815, 3.368048, 2.38157], [4.375223, 0.842012, 2.38157], [5.833631, 3.368048, 2.38157], [2.916815, 1.684024, 4.76314], [4.375223, 4.21006, 4.76314], [5.833631, 1.684024, 4.76314], [7.292039, 4.21006, 4.76314], [4.375223, 2.526036, 7.14471], [2.916815, 0.0, 7.14471], [1.458408, 2.526036, 7.14471], [0.0, 0.0, 7.14471], [5.833631, 3.368048, 9.526279], [4.375223, 0.842012, 9.526279], [2.916815, 3.368048, 9.526279], [1.458408, 0.842012, 9.526279], [7.292039, 4.21006, 11.907849], [5.833631, 1.684024, 11.907849], [4.375223, 4.21006, 11.907849], [2.916815, 1.684024, 11.907849]]}, "relaxed_by_dft_angstrom": {"symbols": ["Mo", "Au", "Au", "Au", "Au", "Au", "Au", "Au", "Au", "Au", "Au", "Au", "Au", "Au", "Au", "Au", "Au", "Au", "Au", "Au", "Au", "Au", "Au", "Au"], "cell": [[5.833631, 0.0, 0.0], [2.916815, 5.052073, 0.0], [0.0, 0.0, 14.289419]], "positions": [[0.0, -0.0, 0.0], [1.458408, 2.526036, 0.0], [2.916816, -0.0, 0.0], [4.375223, 2.526036, 0.0], [1.449568, 0.836908, 2.357298], [2.916815, 3.378256, 2.357298], [4.384063, 0.836908, 2.357298], [5.833631, 3.368048, 2.412968], [2.916815, 1.684024, 4.747934], [4.372338, 4.211726, 4.765977], [5.833631, 1.680693, 4.765977], [7.294923, 4.211726, 4.765977], [4.375223, 2.526036, 7.14471], [2.916816, -0.0, 7.14471], [1.458408, 2.526036, 7.14471], [0.0, -0.0, 7.14471], [5.833631, 3.368048, 9.541485], [4.378108, 0.840346, 9.523442], [2.916815, 3.371379, 9.523442], [1.455523, 0.840346, 9.523442], [7.300878, 4.215164, 11.932122], [5.833631, 1.673816, 11.932122], [4.366383, 4.215164, 11.932122], [2.916815, 1.684024, 11.876451]]}}, {"cell": "close-packed stack, one Mo in layer 1 from a fault", "dft_version": "0.2.0", "k_mesh": [11, 11, 4], "energy_eV": -307726.5761888137, "stress_GPa": [[-0.2928, 0.0107, -0.0227], [0.0107, -0.2805, 0.0131], [-0.0227, 0.0131, -0.4302]], "total_site_moment_bohr_magnetons": 3.21, "start_made_by": "the ideal lattice", "start_angstrom": {"symbols": ["Mo", "Au", "Au", "Au", "Au", "Au", "Au", "Au", "Au", "Au", "Au", "Au", "Au", "Au", "Au", "Au", "Au", "Au", "Au", "Au", "Au", "Au", "Au", "Au"], "cell": [[5.833631, -0.0, 0.0], [2.916815, 5.052073, 0.0], [-1.458408, 0.842012, 14.289419]], "positions": [[0.0, 0.0, 0.0], [1.458408, 2.526036, 0.0], [2.916815, -0.0, 0.0], [4.375223, 2.526036, 0.0], [1.458408, 0.842012, 2.38157], [2.916815, 3.368048, 2.38157], [4.375223, 0.842012, 2.38157], [5.833631, 3.368048, 2.38157], [2.916815, 1.684024, 4.76314], [4.375223, 4.21006, 4.76314], [5.833631, 1.684024, 4.76314], [7.292039, 4.21006, 4.76314], [4.375223, 2.526036, 7.14471], [5.833631, 5.052073, 7.14471], [1.458408, 2.526036, 7.14471], [2.916815, 5.052073, 7.14471], [5.833631, 3.368048, 9.526279], [4.375223, 0.842012, 9.526279], [2.916815, 3.368048, 9.526279], [1.458408, 0.842012, 9.526279], [1.458408, 4.21006, 11.907849], [-0.0, 1.684024, 11.907849], [4.375223, 4.21006, 11.907849], [2.916815, 1.684024, 11.907849]]}, "relaxed_by_dft_angstrom": {"symbols": ["Mo", "Au", "Au", "Au", "Au", "Au", "Au", "Au", "Au", "Au", "Au", "Au", "Au", "Au", "Au", "Au", "Au", "Au", "Au", "Au", "Au", "Au", "Au", "Au"], "cell": [[5.833631, 0.0, 0.0], [2.916815, 5.052073, 0.0], [-1.458408, 0.842012, 14.289419]], "positions": [[-0.00173, 0.000999, 0.011555], [1.45424, 2.528443, 0.005656], [2.915807, -0.00391, 0.007248], [4.378105, 2.528864, 0.007248], [1.45417, 0.83553, 2.375268], [2.92031, 3.374959, 2.375268], [4.388261, 0.834484, 2.375233], [5.83504, 3.367235, 2.410218], [2.919596, 1.682419, 4.758794], [4.377096, 4.208979, 4.773048], [5.836955, 1.68236, 4.766583], [7.295142, 4.208013, 4.766583], [4.376475, 2.524161, 7.1421], [5.835881, 5.051926, 7.1421], [1.458725, 2.525853, 7.140812], [2.915829, 5.052642, 7.138366], [5.837183, 3.365997, 9.518477], [4.373744, 0.842866, 9.51746], [2.911577, 3.366938, 9.512984], [1.45675, 0.847104, 9.512984], [1.454625, 4.225657, 11.920044], [-0.015398, 1.679501, 11.920044], [4.372529, 4.211616, 11.877685], [2.91992, 1.682231, 11.918435]]}}, {"cell": "close-packed stack, one Mo in layer 2 from a fault", "dft_version": "0.2.0", "k_mesh": [11, 11, 4], "energy_eV": -307726.62693214515, "stress_GPa": [[-0.2444, -0.018, -0.0746], [-0.018, -0.2651, 0.0431], [-0.0746, 0.0431, -0.3398]], "total_site_moment_bohr_magnetons": 3.17, "start_made_by": "the ideal lattice", "start_angstrom": {"symbols": ["Au", "Au", "Au", "Au", "Mo", "Au", "Au", "Au", "Au", "Au", "Au", "Au", "Au", "Au", "Au", "Au", "Au", "Au", "Au", "Au", "Au", "Au", "Au", "Au"], "cell": [[5.833631, -0.0, 0.0], [2.916815, 5.052073, 0.0], [-1.458408, 0.842012, 14.289419]], "positions": [[0.0, 0.0, 0.0], [1.458408, 2.526036, 0.0], [2.916815, -0.0, 0.0], [4.375223, 2.526036, 0.0], [1.458408, 0.842012, 2.38157], [2.916815, 3.368048, 2.38157], [4.375223, 0.842012, 2.38157], [5.833631, 3.368048, 2.38157], [2.916815, 1.684024, 4.76314], [4.375223, 4.21006, 4.76314], [5.833631, 1.684024, 4.76314], [7.292039, 4.21006, 4.76314], [4.375223, 2.526036, 7.14471], [5.833631, 5.052073, 7.14471], [1.458408, 2.526036, 7.14471], [2.916815, 5.052073, 7.14471], [5.833631, 3.368048, 9.526279], [4.375223, 0.842012, 9.526279], [2.916815, 3.368048, 9.526279], [1.458408, 0.842012, 9.526279], [1.458408, 4.21006, 11.907849], [-0.0, 1.684024, 11.907849], [4.375223, 4.21006, 11.907849], [2.916815, 1.684024, 11.907849]]}, "relaxed_by_dft_angstrom": {"symbols": ["Au", "Au", "Au", "Au", "Mo", "Au", "Au", "Au", "Au", "Au", "Au", "Au", "Au", "Au", "Au", "Au", "Au", "Au", "Au", "Au", "Au", "Au", "Au", "Au"], "cell": [[5.833631, 0.0, 0.0], [2.916815, 5.052073, 0.0], [-1.458408, 0.842012, 14.289419]], "positions": [[0.006354, 0.007166, 0.031435], [1.455378, 2.51695, 0.031435], [2.901294, 0.008961, 0.033176], [4.375384, 2.525944, -0.024972], [1.456604, 0.843053, 2.394739], [2.915751, 3.368663, 2.390596], [4.373691, 0.843078, 2.391675], [5.831941, 3.368842, 2.391675], [2.909369, 1.679028, 4.744955], [4.375826, 4.219007, 4.744955], [5.843142, 1.678533, 4.744837], [7.289688, 4.211418, 4.794981], [4.375243, 2.526024, 7.129075], [5.832018, 5.053004, 7.149642], [1.461507, 2.523282, 7.140332], [2.92075, 5.050766, 7.140332], [5.83518, 3.363498, 9.51175], [4.379938, 0.842946, 9.51175], [2.918069, 3.367325, 9.523092], [1.4568, 0.84294, 9.512458], [1.454384, 4.212383, 11.902063], [0.001295, 1.683276, 11.904743], [4.382967, 4.212867, 11.899735], [2.918257, 1.675914, 11.899735]]}}, {"cell": "close-packed stack, one Mo in layer 3 from a fault", "dft_version": "0.2.0", "k_mesh": [11, 11, 4], "energy_eV": -307726.63861770066, "stress_GPa": [[-0.2249, -0.0202, -0.0816], [-0.0202, -0.2482, 0.0471], [-0.0816, 0.0471, -0.3051]], "total_site_moment_bohr_magnetons": 3.13, "start_made_by": "the ideal lattice", "start_angstrom": {"symbols": ["Au", "Au", "Au", "Au", "Au", "Au", "Au", "Au", "Mo", "Au", "Au", "Au", "Au", "Au", "Au", "Au", "Au", "Au", "Au", "Au", "Au", "Au", "Au", "Au"], "cell": [[5.833631, -0.0, 0.0], [2.916815, 5.052073, 0.0], [-1.458408, 0.842012, 14.289419]], "positions": [[0.0, 0.0, 0.0], [1.458408, 2.526036, 0.0], [2.916815, -0.0, 0.0], [4.375223, 2.526036, 0.0], [1.458408, 0.842012, 2.38157], [2.916815, 3.368048, 2.38157], [4.375223, 0.842012, 2.38157], [5.833631, 3.368048, 2.38157], [2.916815, 1.684024, 4.76314], [4.375223, 4.21006, 4.76314], [5.833631, 1.684024, 4.76314], [7.292039, 4.21006, 4.76314], [4.375223, 2.526036, 7.14471], [5.833631, 5.052073, 7.14471], [1.458408, 2.526036, 7.14471], [2.916815, 5.052073, 7.14471], [5.833631, 3.368048, 9.526279], [4.375223, 0.842012, 9.526279], [2.916815, 3.368048, 9.526279], [1.458408, 0.842012, 9.526279], [1.458408, 4.21006, 11.907849], [-0.0, 1.684024, 11.907849], [4.375223, 4.21006, 11.907849], [2.916815, 1.684024, 11.907849]]}, "relaxed_by_dft_angstrom": {"symbols": ["Au", "Au", "Au", "Au", "Au", "Au", "Au", "Au", "Mo", "Au", "Au", "Au", "Au", "Au", "Au", "Au", "Au", "Au", "Au", "Au", "Au", "Au", "Au", "Au"], "cell": [[5.833631, 0.0, 0.0], [2.916815, 5.052073, 0.0], [-1.458408, 0.842012, 14.289419]], "positions": [[-0.00248, 0.001432, 0.02497], [1.459119, 2.525626, 0.000234], [2.914454, 0.003932, 0.007199], [4.370637, 2.526115, 0.007199], [1.46486, 0.848376, 2.416312], [2.91453, 3.359279, 2.416312], [4.363082, 0.849021, 2.417227], [5.833918, 3.367882, 2.361863], [2.91638, 1.684275, 4.767331], [4.375049, 4.210161, 4.766937], [5.833197, 1.684596, 4.766548], [7.291326, 4.21015, 4.766548], [4.368382, 2.519785, 7.118513], [5.835623, 5.061122, 7.118513], [1.469604, 2.519572, 7.117133], [2.914823, 5.053223, 7.169808], [5.835297, 3.367086, 9.499926], [4.373838, 0.842811, 9.526358], [2.919088, 3.364122, 9.51321], [1.462944, 0.842006, 9.51321], [1.460109, 4.207388, 11.900769], [0.003165, 1.683887, 11.900769], [4.377109, 4.208971, 11.895001], [2.916776, 1.684047, 11.902304]]}}], "run_times": ["r²SCAN equation of state in the DFT code (1 atoms): 14 s on 16 vCPUs (Intel Xeon).", "vibrations with the learned potential PET-OMat (108 atoms): 68 s on 16 vCPUs (Intel Xeon).", "search for sites, and vibrations, with the learned potential PET-OMat (108 atoms): 118 s on 16 vCPUs (AMD EPYC).", "r²SCAN relaxation, 3 runs (24 to 108 atoms): 36 to 194 s each on 16 vCPUs (AMD EPYC, Intel Xeon).", "r²SCAN relaxation, 5 runs (24 to 108 atoms): 57 to 729 s each on 60 vCPUs (AMD EPYC, Intel Xeon).", "search for states of lower symmetry with the learned potential PET-OMat (24 atoms): 18 s on 16 vCPUs (AMD EPYC)."]}